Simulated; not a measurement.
{"formula": "Mg3Al2Si3O12", "space_group": "Ia-3d", "property": "band gap", "method": {"name": "HSE06, without phonons or spin–orbit coupling, but for the values that name the coupling", "program": "dft"}, "structure": {"cell": {"a": 11.449}, "sites": [["Mg", "24c", 0.125, 0, 0.25], ["Al", "16a", 0, 0, 0], ["Si", "24d", 0.375, 0, 0.25], ["O", "96h", 0.033, 0.5506, 0.3467]], "relaxed_in": "r²SCAN", "starting_structure": "a measured one from the Crystallography Open Database"}, "values": {"band_gap_eV": 7.06, "gap_type": "indirect", "valence_top_at": "H", "conduction_bottom_at": "Γ", "least_direct_gap_eV": 7.11, "least_direct_gap_at": "Γ", "band_gap_with_spin_orbit_eV": 7.06}, "measured": ["Measured: band gap 8.7 eV (pyrope, 300 K, normal-incidence specular reflectance)."], "ground_state": {"method": "r²SCAN", "program": "dft", "energy_above_hull_meV_per_atom": 17, "band_gap_eV": 6.04, "magnetic_order": "none"}, "notes_on_the_results": {"notes": ["Spin–orbit coupling doesn't change the gap in r²SCAN on this structure, and so is taken not to change HSE06's."], "on_the_method": {"known_error": "In our tests on 19 crystals other than halides to which it gave over 6 eV, HSE06 missed the measured gap, mostly an edge of absorption, by 0.65 eV on average, and was usually too narrow."}}, "run_times": {"this_property": ["HSE06 single point with band energies (80 atoms, 2×2×2 k-mesh, bands at 1 k-point): 31 s on 32 vCPUs (Intel Xeon).", "r²SCAN+SOC single point with band energies (80 atoms, 3×3×3 k-mesh, with a search for the band edges over many further k-points): 67 s on 16 vCPUs (Intel Xeon).", "Together these used 34 vCPU-minutes.", "Of these, the runs added for a study of the band edges with spin–orbit coupling (methods run: r²SCAN+SOC) used 18 vCPU-minutes.", "A calculation may also rest on runs that weren't added for it."]}}